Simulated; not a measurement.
{"formula": "Pd3AuGa2", "space_group": "Ibam", "property": "electric field gradients and quadrupole couplings", "method": {"name": "r²SCAN", "program": "our DFT code", "known_error": "These runs use's own PAW data, which differ from the ground state's."}, "notes": ["The gradients are for atoms at rest. Vzz is the tensor's principal value of largest size. A coupling is the size of eQVzz/h, for the isotope's tabulated quadrupole moment Q (Stone, IAEA, INDC(NDS)-0833, 2021). A site's number counts its element's sites in the structure's order.", "Spin–orbit coupling is left out, which can move the gradients at and beside Au. In our tests it moved some heavy elements' by next to nothing, and Bi's in Bi₂Se₃ by over half."], "caution": "Some of these results are doubtful; see the notes after them.", "values": {"sites": {"Pd1": {"Vzz_1e21_V_per_m2": 6.64, "asymmetry": 0.39, "isotope": "105Pd", "quadrupole_coupling_size_MHz": 106, "highest_NQR_line_MHz": 30.9}, "Pd2": {"Vzz_1e21_V_per_m2": -3.77, "asymmetry": 0.02, "isotope": "105Pd", "quadrupole_coupling_size_MHz": 60.2, "highest_NQR_line_MHz": 18.0}, "Au": {"Vzz_1e21_V_per_m2": 13.9, "asymmetry": 0.36, "Vzz_axis": "along b", "isotope": "197Au", "quadrupole_coupling_size_MHz": 184, "highest_NQR_line_MHz": 94.2}, "Ga": {"Vzz_1e21_V_per_m2": -6.15, "asymmetry": 0.12, "isotope": "69Ga", "quadrupole_coupling_size_MHz": 25.4, "highest_NQR_line_MHz": 12.8}}}, "structure": {"cell": {"a": 5.335, "b": 13.299, "c": 5.346}, "sites": [["Pd", "4a", 0, 0, 0.25], ["Pd", "8j", 0.2306, 0.3196, 0], ["Au", "4b", 0.5, 0, 0.25], ["Ga", "8j", 0.221, 0.1369, 0]], "relaxed_in": "r²SCAN", "starting_structure": "a calculated one from the Alexandria database"}, "ground_state": {"method": "r²SCAN", "program": "our DFT code", "energy_above_hull_meV_per_atom": 73, "magnetic_order": "none"}, "notes_on_the_results": {"notes": ["By Löwdin's projections in our DFT code, Au's d orbitals hold 9.62 electrons, and dxy + dx²−y² − (dxz + dyz)/2 − dz² is 0.00, with z along the axis of Vzz. These counts move charge from anions to cations, so they compare only between sites with like neighbours, and to about 0.03 electron. A positive imbalance makes Vzz more positive, but uneven p orbitals, which aren't counted, often outweigh it.", "The gradient at Pd1 and Pd2 is what is left of large parts that cancel. In our repeats of gradients over 0.3 × 10²¹ V/m² that passed our other checks, our DFT code's and VASP's sizes differed by over a quarter at 3 of 36 sites of Pd.", "The gradient at Au is less sure than the known error says. Those of linear gold(I) were 11 to 38% too small, and those of square-planar gold(III) up to 1.9 mm/s off, most of all where the measured one is near zero.", "At Pd1, Pd2 and Ga, a coarser mesh of k-points may change the gradient by up to a quarter, or by 0.04 × 10²¹ V/m² where it is small."]}, "run_times": {"this_property": ["Our DFT code, r²SCAN single point with electric field gradients (12 atoms, 960 k-points): 48 s on 4 vCPUs (Intel Xeon).", "Our DFT code, r²SCAN single point with electric field gradients on a coarser k-mesh as a check (12 atoms, 480 k-points): 91 s on 4 vCPUs (Intel Xeon).", "Our DFT code, r²SCAN single point (12 atoms, 480 k-points): 22 s on 16 vCPUs (Intel Xeon).", "Together these used 15 vCPU-minutes."]}}